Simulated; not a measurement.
{"formula": "HfZrO4", "space_group": "Cmmm", "property": "a dopant's or impurity's charge states, levels and formation energy", "of": {"defect": "Ti on Hf's site"}, "series": ["Guests on Hf's site in HfZrO4 (Cmmm)", "Ti on Hf's site in different crystals"], "results": {"r²SCAN": {"method": {"name": "r²SCAN supercell at one k-point, searched from several starting structures in PBEsol, corrected for its size, and set against HSE06's band edges, with the energies of the states that are stable or nearly so from a larger supercell of 144 atoms", "program": "VASP 6.6.1 for the supercells and the alignment of the band edges, and our DFT code for the host's permittivities, gap in HSE06 and competing phases, with our own scripts for the search, the relaxations and the size correction", "known_error": "As it's run here, against 45 measured levels of 3d metals on a site (19 in Si or Ge), this method was 0.21 eV off on average, or 17% of the gap (101% at worst), and mostly too high, where guessing mid-gap is 24% off. Any that it didn't find in the gap (8) count as at its edge. That missed our pass mark, since it often mistook the change from one guest to another. As it's run here, 30 levels of 3d metals were 0.19 eV from measured ones on average, or 22% of their mean depth, and mostly too high. Any that it didn't find in the gap (1) count as at its edge. The tests of the method as it's run here weren't blind: the calculation, and our rules for which values count, were refined after results on those cases had been seen, though nothing was fitted to them. With earlier builds and no larger supercell, a blind test passed our mark on 28 levels of Ti to Cu, nearly all in tetrahedral semiconductors, whose depths were 0.18 eV from measured ones on average (21% of the mean depth), though both in gaps of over 3.5 eV were 0.8 eV too high. Formation energies were checked only for 8 interstitial 3d metals in Si, and were 0.43 eV (16%) from measured ones on average, and mostly too low.", "formation_energies": "They are VASP's, all lowered by 0.37 eV, which is our DFT code's difference from it on single points at a charge of 0, each with its own elements. That is because VASP's PAW files here are lighter. The codes' difference can change with the guest's valence and bonds, so at another charge most of that shift may not apply."}, "values": {"host_band_gap_in_HSE06_eV": 5.3, "stable_charges": [0, -1, -2], "further_charges_may_be_stable": true, "transition_levels": [{"charges": "0/-1", "above_valence_band_eV": 3.82, "below_conduction_band_eV": 1.48}, {"charges": "-1/-2", "above_valence_band_eV": 4.89, "below_conduction_band_eV": 0.41}], "formation_energy_with_fermi_level_at_valence_band_top_eV": {"0": 0.27, "-1": 4.09, "-2": 8.97}, "formation_energy_with_fermi_level_in_mid_gap_eV": 0.27, "growth_for_these_energies": {"favours_the_defect": "most", "chemical_potentials_from_elements_at_0_K_eV": {"Ti": -7.8, "Hf": -9.21}, "in_equilibrium_with": ["the phases into which the crystal would decompose, in its place", "solid TiO₂ from the Materials Project", "solid HfO₂ from the Materials Project"]}, "unpaired_electrons": {"0": 0, "-1": 1, "-2": 2}}, "bader_charges": {"method": "Bader's partition of r²SCAN's density in our DFT code, on VASP's structures and spins, in units of e. They are usually much smaller than formal charges.", "by_the_cell's_charge": {"+2": {"guest": 2.35, "atom_that_it_replaces": 2.75, "nearest_neighbours": [{"element": "O", "count": 6, "mean_charge": -1.1, "in_the_perfect_crystal": -1.37}]}, "0": {"guest": 2.4, "atom_that_it_replaces": 2.75, "nearest_neighbours": [{"element": "O", "count": 6, "mean_charge": -1.31, "in_the_perfect_crystal": -1.37}]}, "−1": {"guest": 2.07, "atom_that_it_replaces": 2.75, "nearest_neighbours": [{"element": "O", "count": 6, "mean_charge": -1.35, "in_the_perfect_crystal": -1.37}]}, "−2": {"guest": 1.77, "atom_that_it_replaces": 2.75, "nearest_neighbours": [{"element": "O", "count": 6, "mean_charge": -1.36, "in_the_perfect_crystal": -1.37}]}}}, "second_code": {"method": "Our DFT code repeated the stable states in r²SCAN as single points on VASP's structures and spins, with its own PAW files and its own energies of the elements. It then searched each for a lower electronic state, with the spin free and the atoms held. The structures, the band edges, any change in a larger supercell and any hydrogen-like estimate are taken from the first calculation, so those aren't checked. For a localised carrier only the closed shell at its structure was repeated, since its energy is taken from that.", "levels_above_valence_band": {"(0/−1)": {"VASP_eV": 3.82, "dft_eV": 3.87, "difference_as_percent_of_the_gap": 0.9}, "(−1/−2)": {"VASP_eV": 4.89, "dft_eV": 4.89, "difference_as_percent_of_the_gap": 0.1}}, "formation_energy_from_the_elements_in_mid_gap": {"dft_eV": 1.68, "difference_as_percent": -18.0}, "search_by_charge": {"+2": "It found no state more than 0.05 eV lower.", "0": "It found no state more than 0.05 eV lower.", "−1": "It found no state more than 0.05 eV lower.", "−2": "It found no state more than 0.05 eV lower."}}, "g0w0": {"method": "Our DFT code ran G₀W₀ from r²SCAN, without spin–orbit coupling, on the host's own cell, with a k-mesh of 5×3×3, and on the defect's closed shells, with the supercell's 72 sites and one k-point. A closed shell's quasiparticle gives the level with the atoms held, and our own code corrects that for the cell's size, taking its charge as a point. VASP's energy of the relaxation that follows is added where an electron leaves, and subtracted where one arrives. A level that takes several electrons at once is the mean of its steps. These levels weren't converged in the cell's size or checked against measurements, and a d or f level can depend strongly on the functional from which G₀W₀ starts.", "host's_gap_eV": 5.73, "levels": {"(0/−1)": {"r²SCAN's_level_as_percent_of_HSE06's_gap": 72, "G₀W₀'s_level_above_its_valence_band_eV": 3.89, "as_percent_of_its_gap": 68, "steps": [{"from_charge": 0, "to_charge": -1, "G₀W₀'s_level_with_the_atoms_held_eV": 4.82, "r²SCAN's_relaxation_energy_eV": 0.95, "change_in_a_larger_supercell_eV": 0.03}]}}}}, "HSE06": {"method": {"name": "HSE06 supercell at one k-point, with the atoms relaxed from where r²SCAN left them after a search in PBEsol, and corrected for its size, with r²SCAN's changes of energy in a larger supercell of 144 atoms", "program": "Our DFT code, after the semilocal runs in VASP 6.6.1, with our own scripts for the search, the relaxations and the size correction", "known_error": "As it's run here, against 45 measured levels of 3d metals on a site (19 in Si or Ge), this method was 0.18 eV off on average, or 16% of the gap (101% at worst), where guessing mid-gap is 24% off. Any that it didn't find in the gap (7) count as at its edge. That missed our pass mark, since it often mistook the change from one guest to another. As it's run here, 30 levels of 3d metals were 0.18 eV from measured ones on average, or 21% of their mean depth. Any that it didn't find in the gap (5) count as at its edge. The tests of the method as it's run here weren't blind: the calculation, and our rules for which values count, were refined after results on those cases had been seen, though nothing was fitted to them."}, "values": {"host_band_gap_eV": 5.36, "stable_charges": null, "transition_levels": [{"charges": "+2/0", "above_valence_band_eV": null, "below_conduction_band_eV": null}, {"charges": "0/-1", "above_valence_band_eV": 3.56, "below_conduction_band_eV": 1.8}, {"charges": "-1/-2", "above_valence_band_eV": 5.04, "below_conduction_band_eV": 0.32}], "capture_of_a_carrier": {"charge_before": -1, "captures": "hole", "zero_phonon_line_eV": 3.56, "relaxation_energy_eV": 1.19, "mean_phonon_energy_meV": 75, "huang_rhys_factor": 15.7, "classical_barrier_to_nonradiative_capture_eV": 1.18, "emission_peak_if_radiative_eV": 2.37, "emission_width_at_300_K_eV": 0.74}}, "second_code": {"method": "For a random sample, VASP repeated this study in HSE06 with its own PAW files, from the same structures of r²SCAN's, which it relaxed. It shares the host's gap, the step from the supercell's k-point to the valence-band top, the permittivity and r²SCAN's changes in a larger supercell. It tried only the spins that r²SCAN had, and made no search for a lower state.", "levels_above_valence_band": {"(0/−1)": {"dft_eV": 3.56, "VASP_eV": 3.42, "difference_as_percent_of_the_gap": -2.6}, "(−1/−2)": {"dft_eV": 5.04, "VASP_eV": 4.93, "difference_as_percent_of_the_gap": -2.1}}}}, "DD-RSH-CAM": {"method": {"name": "DD-RSH-CAM supercell at one k-point, with the atoms relaxed from where r²SCAN left them after a search in PBEsol, and corrected for its size, with r²SCAN's changes of energy in a larger supercell of 144 atoms", "program": "Our DFT code, after the semilocal runs in VASP 6.6.1, with our own scripts for the search, the relaxations and the size correction", "known_error": "As it's run here, against 42 measured levels of 3d metals on a site (19 in Si or Ge), this method was 0.23 eV off on average, or 19% of the gap (89% at worst), where guessing mid-gap is 24% off. Any that it didn't find in the gap (7) count as at its edge. That missed our pass mark, since it often mistook the change from one guest to another. It gave no value for 3 more. As it's run here, 27 levels of 3d metals were 0.44 eV from measured ones on average, or 51% of their mean depth. We count that as a miss. Any that it didn't find in the gap (7) count as at its edge. It gave no value for 3 more, which may be the harder ones. The tests of the method as it's run here weren't blind: the calculation, and our rules for which values count, were refined after results on those cases had been seen, though nothing was fitted to them."}, "values": {"host_band_gap_eV": 6.52, "stable_charges": null, "transition_levels": [{"charges": "+2/+1", "above_valence_band_eV": null, "below_conduction_band_eV": null}, {"charges": "+1/0", "above_valence_band_eV": null, "below_conduction_band_eV": null}, {"charges": "0/-1", "above_valence_band_eV": null, "below_conduction_band_eV": null}, {"charges": "-1/-2", "above_valence_band_eV": null, "below_conduction_band_eV": null}]}, "second_code": {"method": "For a random sample, VASP repeated this study in DD-RSH-CAM with its own PAW files, from the same structures of r²SCAN's, which it relaxed. It shares the host's gap, the step from the supercell's k-point to the valence-band top, the permittivity and r²SCAN's changes in a larger supercell. It tried only the spins that r²SCAN had, and made no search for a lower state.", "differences": "At a charge of −4 the state has opposed moments in our DFT code, but 4 unpaired electrons in VASP."}}}, "formation_energy_from_the_elements_in_mid_gap": {"about": "The guest comes from its element at 0 K, and any atom that it replaces returns to its own, so no compound limits their chemical potentials. The Fermi level is in the middle of HSE06's gap, and each method has its own lowest charge there. The elements have r²SCAN's structures and magnetic orders in each method, but for weak moments and moves worth under 0.05 eV, and any change that r²SCAN found in a larger supercell is added in each. Unless it's noted otherwise, the r²SCAN and rev-vdW-DF2 values are VASP's, shifted by our DFT code's difference from it on single points in r²SCAN. The HSE06 value comes from the same code and supercells as its levels, with no dispersion forces. The rev-vdW-DF2 value comes from single points in VASP on r²SCAN's structures and spins, at each charge within 0.5 eV of the lowest in r²SCAN. HSE06's and rev-vdW-DF2's formation energies haven't been checked against measurements. The shift of VASP's values is 0.37 eV downwards.", "r²SCAN": {"program": "VASP, shifted towards our DFT code", "charge": 0, "energy_eV": 1.68}, "HSE06": {"no_value": "It isn't settled in this method."}, "rev-vdW-DF2": {"program": "VASP, shifted towards our DFT code", "charge": 0, "energy_eV": 1.47}, "agreement": {"on_the_sign": "they agree", "spread_eV": 0.21, "spread_as_percent_of_the_mean_size": 13}}, "explaining_quantities": {"about": "These are for the first supercell, and the charges that came out stable, except those whose energy is only an estimate. Each functional relaxes from the last one's structure, and stops once it's predicted to gain under 8 meV more (16 in r²SCAN, after its first step), so distances may be a few hundredths of an Å off its own minimum, or still the last one's. One k-point can split bonds that should be equal, by as much as 6% for a soft centre in a narrow gap, and so a splitting of that size doesn't show a real distortion. A guest's move off its site may be false too. Orbitals are Kohn–Sham ones at the supercell's one k-point, which misses the band edges, and count from that functional's own valence-band top with no correction for the cell's charge, so they aren't transition levels. The nearest atoms needn't all be bonded.", "host_band_edges_on_r²SCAN's_structure_with_the_mean_potentials_aligned": {"r²SCAN": {"valence_band_top_eV": 0.0, "conduction_band_bottom_eV": 4.17}, "HSE06": {"valence_band_top_eV": -0.7, "conduction_band_bottom_eV": 4.59}}, "host_static_permittivity_in_r²SCAN_principal_values": [27.3, 30.3, 32.2], "r²SCAN": {"moments_and_shares": "within VASP's atomic spheres", "nearest_atoms_of_the_replaced_atom_Å": {"O": [2.08, 2.08, 2.09, 2.09, 2.09, 2.09]}, "by_charge": {"+2": {"is_settled": false, "no_atom_moved_in_this_functional": true, "nearest_atoms_Å": {"O": [1.85, 1.85, 2.0, 2.02, 2.03, 2.14]}, "guest_off_its_site_Å": 0.32, "largest_move_of_a_host_atom_Å": 1.02, "the_cell's_moment_μB": 0, "highest_filled_orbital": {"eV": -0.12, "percent_on_the_guest": 0}, "lowest_empty_orbital": {"eV": 3.28, "percent_on_the_guest": 24}}, "+1": {"is_settled": false, "nearest_atoms_Å": {"O": [1.86, 1.98, 1.99, 1.99, 2.01, 2.24]}, "guest_off_its_site_Å": 0.19, "largest_move_of_a_host_atom_Å": 0.12, "percent_of_the_trapped_carrier_on_the_guest": 1}, "0": {"no_atom_moved_in_this_functional": true, "nearest_atoms_Å": {"O": [1.98, 1.98, 2.01, 2.01, 2.02, 2.03]}, "guest_off_its_site_Å": 0.03, "largest_move_of_a_host_atom_Å": 0.1, "the_cell's_moment_μB": 0, "highest_filled_orbital": {"eV": -0.1, "percent_on_the_guest": 0}, "lowest_empty_orbital": {"eV": 3.25, "percent_on_the_guest": 86}}, "-1": {"no_atom_moved_in_this_functional": true, "nearest_atoms_Å": {"O": [2.03, 2.03, 2.11, 2.12, 2.12, 2.13]}, "guest_off_its_site_Å": 0.01, "largest_move_of_a_host_atom_Å": 0.05, "the_cell's_moment_μB": 1, "moment_on_the_guest_μB": 0.88, "highest_filled_orbital": {"eV": 3.15, "percent_on_the_guest": 86}, "lowest_empty_orbital": {"eV": 4.05, "percent_on_the_guest": 74}}, "-2": {"nearest_atoms_Å": {"O": [2.12, 2.12, 2.18, 2.18, 2.18, 2.18]}, "guest_off_its_site_Å": 0.0, "largest_move_of_a_host_atom_Å": 0.1, "the_cell's_moment_μB": 2, "moment_on_the_guest_μB": 1.42, "highest_filled_orbital": {"eV": 4.05, "percent_on_the_guest": 78}, "lowest_empty_orbital": {"eV": 4.37, "percent_on_the_guest": 4}}}}, "HSE06": {"moments_and_shares": "Hirshfeld's and Voronoi's, in our DFT code", "nearest_atoms_of_the_replaced_atom_Å": {"O": [2.09, 2.09, 2.1, 2.1, 2.1, 2.1]}, "by_charge": {"+2": {"is_settled": false, "nearest_atoms_Å": {"O": [1.83, 1.84, 1.99, 2.0, 2.02, 2.12]}, "guest_off_its_site_Å": 0.32, "largest_move_of_a_host_atom_Å": 1.04, "the_cell's_moment_μB": 0, "highest_filled_orbital": {"eV": -0.11, "percent_on_the_guest": 0}, "lowest_empty_orbital": {"eV": 4.84, "percent_on_the_guest": 59}}, "0": {"is_settled": false, "nearest_atoms_Å": {"O": [1.97, 1.97, 2.01, 2.01, 2.01, 2.02]}, "guest_off_its_site_Å": 0.02, "largest_move_of_a_host_atom_Å": 0.11, "the_cell's_moment_μB": 0, "highest_filled_orbital": {"eV": -0.09, "percent_on_the_guest": 0}, "lowest_empty_orbital": {"eV": 4.64, "percent_on_the_guest": 70}}, "-1": {"is_settled": false, "nearest_atoms_Å": {"O": [2.05, 2.05, 2.12, 2.12, 2.12, 2.13]}, "guest_off_its_site_Å": 0.0, "largest_move_of_a_host_atom_Å": 0.05, "the_cell's_moment_μB": 1, "moment_on_the_guest_μB": 0.88, "highest_filled_orbital": {"eV": 2.47, "percent_on_the_guest": 80}, "lowest_empty_orbital": {"eV": 5.45, "percent_on_the_guest": 33}}, "-2": {"is_settled": false, "nearest_atoms_Å": {"O": [2.15, 2.15, 2.21, 2.21, 2.21, 2.21]}, "guest_off_its_site_Å": 0.0, "largest_move_of_a_host_atom_Å": 0.11, "the_cell's_moment_μB": 2, "moment_on_the_guest_μB": 1.59, "highest_filled_orbital": {"eV": 4.3, "percent_on_the_guest": 75}, "lowest_empty_orbital": {"eV": 5.5, "percent_on_the_guest": 0}}}}, "DD-RSH-CAM": {"moments_and_shares": "Hirshfeld's and Voronoi's, in our DFT code", "nearest_atoms_of_the_replaced_atom_Å": {"O": [2.09, 2.09, 2.09, 2.09, 2.1, 2.1]}, "by_charge": {"+2": {"is_settled": false, "nearest_atoms_Å": {"O": [1.83, 1.84, 1.99, 1.99, 2.01, 2.11]}, "guest_off_its_site_Å": 0.32, "largest_move_of_a_host_atom_Å": 1.06, "the_cell's_moment_μB": 0, "highest_filled_orbital": {"eV": -0.12, "percent_on_the_guest": 0}, "lowest_empty_orbital": {"eV": 6.17, "percent_on_the_guest": 16}}, "+1": {"is_settled": false, "nearest_atoms_Å": {"O": [1.82, 1.97, 1.98, 1.98, 1.99, 2.22]}, "guest_off_its_site_Å": 0.19, "largest_move_of_a_host_atom_Å": 0.17, "the_cell's_moment_μB": 1, "moment_on_the_guest_μB": 0.0, "highest_filled_orbital": {"eV": -0.13, "percent_on_the_guest": 0}, "lowest_empty_orbital": {"eV": 3.65, "percent_on_the_guest": 2}}, "0": {"is_settled": false, "nearest_atoms_Å": {"O": [1.96, 1.96, 2.0, 2.01, 2.01, 2.01]}, "guest_off_its_site_Å": 0.02, "largest_move_of_a_host_atom_Å": 0.12, "the_cell's_moment_μB": 0, "highest_filled_orbital": {"eV": -0.09, "percent_on_the_guest": 0}, "lowest_empty_orbital": {"eV": 6.08, "percent_on_the_guest": 65}}, "-1": {"is_settled": false, "nearest_atoms_Å": {"O": [2.05, 2.05, 2.12, 2.12, 2.12, 2.13]}, "guest_off_its_site_Å": 0.0, "largest_move_of_a_host_atom_Å": 0.05, "the_cell's_moment_μB": 1, "moment_on_the_guest_μB": 0.9, "highest_filled_orbital": {"eV": 1.78, "percent_on_the_guest": 80}, "lowest_empty_orbital": {"eV": 6.67, "percent_on_the_guest": 2}}, "-2": {"is_settled": false, "nearest_atoms_Å": {"O": [2.17, 2.17, 2.23, 2.23, 2.23, 2.23]}, "guest_off_its_site_Å": 0.0, "largest_move_of_a_host_atom_Å": 0.13, "the_cell's_moment_μB": 2, "moment_on_the_guest_μB": 1.68, "highest_filled_orbital": {"eV": 4.03, "percent_on_the_guest": 80}, "lowest_empty_orbital": {"eV": 6.68, "percent_on_the_guest": 0}}, "-4": {"is_settled": false, "nearest_atoms_Å": {"O": [2.09, 2.17, 2.21, 2.22, 2.23, 2.23]}, "guest_off_its_site_Å": 0.0, "largest_move_of_a_host_atom_Å": 0.14, "the_cell's_moment_μB": 0, "moment_on_the_guest_μB": -1.65, "highest_filled_orbital": {"eV": 4.84, "percent_on_the_guest": 0}, "lowest_empty_orbital": {"eV": 6.71, "percent_on_the_guest": 0}}}}}, "structure": {"host": {"relaxed_in": "r²SCAN", "relaxed_by": "our DFT code", "cell": {"a": 6.855, "b": 6.871, "c": 3.238}, "sites": [["Hf", "2a", 0, 0, 0], ["Zr", "2c", 0.5, 0, 0.5], ["O", "4g", 0.3043, 0, 0], ["O", "4j", 0, 0.1935, 0.5]], "starting_structure": "a calculated one from the Materials Project"}, "defect_in_r²SCAN": {"supercell_vectors_Å": [[6.855, -6.871, 0.0], [-6.855, -6.871, 0.0], [0.0, 0.0, -9.715]], "the_16_nearest_atoms_from_the_guest_by_charge_Å": {"+2, not settled": [["O", 0.26, -1.14, -1.44], ["O", -1.84, 0.21, 0.12], ["O", 0.12, -1.15, 1.63], ["O", 0.19, 1.42, -1.43], ["O", 1.74, 0.71, 0.76], ["O", 0.63, 1.38, 1.51], ["Hf", 0.26, 0.22, -3.11], ["Hf", 0.23, 0.01, 3.37], ["O", -1.11, -3.28, 0.08], ["Zr", -3.2, 0.19, -1.53], ["O", -1.82, 0.19, -3.12], ["O", 1.58, -3.28, 0.1], ["Zr", 0.24, -3.33, -1.52], ["Zr", 0.23, -3.27, 1.71], ["Zr", -3.26, 0.2, 1.73], ["O", -1.1, 3.58, 0.14]], "+1, not settled": [["O", 0.0, -1.18, -1.43], ["O", 1.97, 0.15, 0.15], ["O", -1.97, 0.15, 0.15], ["O", 0.0, 1.4, -1.41], ["O", 0.0, -1.15, 1.65], ["O", 0.0, 1.45, 1.7], ["Hf", 0.0, 0.18, -3.11], ["Hf", 0.0, 0.03, 3.38], ["O", 1.34, -3.32, 0.12], ["O", -1.35, -3.32, 0.12], ["Zr", 0.0, -3.35, -1.5], ["Zr", 0.0, -3.28, 1.73], ["Zr", 3.39, 0.14, -1.49], ["Zr", -3.4, 0.14, -1.49], ["O", 2.07, 0.14, -3.12], ["O", -2.07, 0.14, -3.12]], "0": [["O", 0.0, 1.26, 1.52], ["O", 0.0, 1.26, -1.53], ["O", -2.01, -0.03, 0.0], ["O", 2.01, -0.03, 0.0], ["O", 0.0, -1.32, 1.54], ["O", 0.0, -1.32, -1.55], ["Hf", 0.0, -0.03, -3.21], ["Hf", 0.0, -0.03, 3.21], ["O", -1.35, 3.42, 0.0], ["O", 1.35, 3.42, 0.0], ["O", -1.35, -3.48, 0.0], ["O", 1.35, -3.48, 0.0], ["Zr", 3.39, -0.03, 1.61], ["Zr", -3.39, -0.03, -1.61], ["Zr", -3.4, -0.03, 1.61], ["Zr", 3.4, -0.03, -1.61]], "-1": [["O", 2.03, 0.0, 0.01], ["O", -2.03, 0.0, 0.01], ["O", 0.0, 1.34, -1.63], ["O", 0.0, -1.34, -1.63], ["O", 0.0, 1.34, 1.64], ["O", 0.0, -1.35, 1.65], ["Hf", 0.0, 0.0, -3.19], ["Hf", 0.0, 0.0, 3.2], ["O", 1.35, 3.45, 0.0], ["O", -1.35, 3.45, 0.01], ["O", -1.35, -3.46, 0.01], ["O", 1.35, -3.46, 0.0], ["Zr", -3.39, 0.0, -1.6], ["Zr", 3.39, 0.0, 1.61], ["Zr", 3.39, 0.0, -1.6], ["Zr", -3.39, 0.0, 1.62]], "-2": [["O", -2.12, 0.01, -0.02], ["O", 2.12, 0.0, 0.02], ["O", 0.03, 1.37, 1.7], ["O", -0.03, -1.37, -1.7], ["O", -0.03, 1.37, -1.7], ["O", 0.03, -1.37, 1.7], ["Hf", -0.01, 0.0, -3.21], ["Hf", 0.01, 0.0, 3.21], ["O", 1.35, -3.45, 0.01], ["O", -1.35, 3.45, -0.01], ["O", -1.35, -3.45, -0.01], ["O", 1.35, 3.45, 0.01], ["Zr", 3.37, 0.0, -1.6], ["Zr", -3.37, 0.0, 1.6], ["Zr", -0.01, 3.39, 1.62], ["Zr", 0.01, -3.39, -1.62]]}}}, "notes": {"on all the methods": ["Charges from +2 to −4 were calculated, in a supercell of 72 atoms whose images lie 9.7 Å apart. There, at one mean-value k-point, away from Γ, VASP relaxed 67 defect structures with PBEsol, and then, with r²SCAN, the best at each charge that the defect held. A relaxation stops, often at its first step in the second functional, once it is predicted to gain under 4 meV more in the first or 8 meV in the second (16 after its first step), and that gain is counted. One that runs out of steps may have up to 50 meV left. The size correction (after Kumagai and Oba) uses a static permittivity of 27 to 32 by axis. Of the structures in PBEsol, 36 began from random distortions, at charges of +2, 0, −1, −2 and −4, and 17 of these came to no usable end. Where PBEsol left other forms near the best there, the lowest few were relaxed in r²SCAN too. That stage found no clearly lower state that is counted.", "An electron that might trap itself beside it wasn't sought.", "This Ti has no valence electron left to give once the defect's charge is 0, so at +2 the further holes are on the host's atoms.", "Only the nearest neighbours are listed, so longer bonds may be left out.", "Every value leaves out spin–orbit coupling, which in r²SCAN hardly changes the host's gap.", "The host was relaxed with its symmetry kept. On a coarser k-mesh that both codes took, VASP's gap with the supercell's PAW files differs from our DFT code's in HSE06 by −0.014 eV (−0.3%), and in DD-RSH-CAM by −0.007 eV (−0.1%).", "DD-RSH-CAM's share of exact exchange comes from the electronic permittivity in r²SCAN, and wasn't made self-consistent. Fitted to the screening in the random-phase approximation on r²SCAN's bands, its inverse range is 1.44 Å⁻¹.", "The search can still miss a lower structure. In 91 settled defects of a random sample, twelve further random starting structures at each charge that they held lowered the least energy at some Fermi level by over 0.1 eV in 11, in r²SCAN's first supercell. The median of those falls was 0.4 eV (17% of the gap), and the largest 1.9 eV. Counting unstable charges too, 27 of 424 states fell by over 0.1 eV. This record's values include no such further random structures.", "To scale any error here, 0.1 eV is 1.9% of this crystal's gap in HSE06. The tests and other runs of ours that the methods' notes cite mostly used earlier builds of the programs."], "on r²SCAN": ["Aligned by the mean electrostatic potential, HSE06's valence-band top lies 0.70 eV below r²SCAN's, and its conduction-band bottom 0.42 eV above r²SCAN's, whose gap is 4.17 eV with the supercell's settings. Unless it is said below, a deep level stays put while those edges move, so its depth changes by that edge's shift.", "With r²SCAN, VASP also relaxed the states that are stable or nearly so in a larger supercell, of 144 atoms whose images lie 13.7 Å apart, and corrected them likewise. That changed their energies by +0.04 eV at +2, +0.01 eV at +1 with the hole trapped, +0.02 eV at +1 with the hole trapped in another way, −0.02 eV at 0, +0.01 eV at −1 and −0.03 eV at −2. The results include those changes, while the structures and the relaxation that follows a capture are the first cell's. Any other charge takes the change of the nearest one that was repeated without a trapped carrier. Counting from the valence-band top, the first cell alone gave (+2/+1) unsettled at 0.19 eV; (+1/0) at 0.51 eV; (0/−1) at 3.79 eV; (−1/−2) at 4.92 eV. Not all of that is settled.", "The charges' crossing (+2/0) lies 0.32 eV above the valence-band top.", "At a charge of 0, it has 6 O at 1.98 to 2.03 Å, where Hf had 6 O at 2.09 Å. At a charge of −1, with one unpaired electron and 91% of the atoms' spin on one Ti, it has 6 O at 2.03 to 2.13 Å, where Hf had 6 O at 2.09 Å. At a charge of +2, it has 6 O at 1.85 to 2.14 Å, where Hf had 6 O at 2.09 Å, and lies 0.3 Å off the site, and one O atom has moved 1.0 Å off its site, and two O have formed a bond of 1.50 Å. At a charge of +1 the defect has the localised hole. 74% of its orbital is on one O. The O's bond to Ti, of 1.98 Å, lengthens by 0.26 Å, its bond to Hf, of 2.12 Å, lengthens by 0.09 Å, and its bond to Zr, of 2.15 Å, lengthens by 0.10 Å.", "These energies put the crystal 53 meV per atom above its competing phases of other formulas, so it is taken as level with them, which narrows the chemical potentials' range or fixes them.", "Of that relaxation, 0.35 eV is the correction for the cell's size, mostly for the ions' polarisation beyond it. The motion and its forces are only those within the cell. By the forces that set off that motion, the phonons' mean energy is 75 meV, and so the Huang–Rhys factor is 13. That makes the band 0.63 eV wide at half its height in the cold, and 0.66 eV at 300 K. The two states' parabolas cross 2.2 eV up, which is the classical barrier to capture without light. Any error in HSE06's gap passes into these energies. Stiff modes rule the phonons' mean energy, so the Huang–Rhys factor is a lower bound. This isn't the light of a transition within Ti's own d or f shells, which wasn't calculated. The hole is taken from its band's edge, though by this method it first traps itself in this crystal, by 0.34 eV, which would lower the zero-phonon line by as much. In our tests of an earlier version of this method in GaN, emission peaks were 0.15 to 0.9 eV too low, or 4 to 26% of its gap.", "Where Ti has a partly filled d or f shell, its levels are less sure, since r²SCAN misplaces such a shell.", "A hole traps itself beside it by 0.47 eV, and in the perfect crystal by 0.34 eV, so the defect hardly binds it, and the energy and levels at a charge of +1 aren't counted. Whether a charge more positive than 0 is stable isn't known, since that turns on an energy that this method can't give.", "These numbers aren't settled, and are only for information. With the Fermi level at the valence-band top, the formation energy came out at −0.37 eV at a charge of +2, −0.20 eV at +1 and 19.88 eV at −4. A localised carrier's energy is from an orbital of the distorted cell without it, and moves with its band edge from r²SCAN to HSE06. Counted from the valence-band top, the runs put the level (+2/+1) at 0.16 eV and the level (+1/0) at 0.47 eV.", "O₂ is taken as no richer than at 1000 K and 1 bar, and all else is at 0 K. With the Fermi level less than 1.21 eV below the conduction-band bottom its energy is below zero, so it would form until it had pushed the Fermi level back. No growth is in equilibrium with so unstable a crystal. ", "The level (−1/−2) lies inside r²SCAN's own conduction band, and would leave the gap if it moved with that edge to HSE06's. By this method, the last electron at a charge of −2 is bound hardly more deeply, if at all, than one that traps itself in the perfect crystal, which gains 0.37 eV with its self-interaction avoided. So it may belong or pass to the host, and that charge may not be stable. HSE06 often makes so wide a gap too narrow, by a few tenths of an eV or, in the widest, by over 2 eV, so levels may lie further from one edge or both than is given, and one just inside the true gap may be missed. The edges' error also passes into the formation energies of charged states, and of those with a shallow or localised carrier.", "The chemical potentials rest on energies at 0 K in r²SCAN, by our DFT code, of the elements, the host and any competing phases, each relaxed within its symmetry and searched for lower magnetic states in small cells. Those phases were picked from lists of known and predicted crystals by earlier calculations and learned potentials' estimates, so one may have been missed. Unmeasured cells that seem to be only the host with a little of the guest weren't counted.", "The formation energy depends only on the difference between the two chemical potentials, and other pairs may give the same."], "on HSE06": ["Our DFT code then relaxed the perfect cell and six of the defect's structures in HSE06, on the same lattice. The perfect cell's atoms moved by up to 0.01 Å, which gained 0.09 eV, and the defect's structures were given the same moves beforehand. The valence-band top and the gap of 5.36 eV are HSE06's by our DFT code for the crystal's own cell, whose atoms were relaxed likewise, but on a k-mesh and with its symmetry kept. That widened the gap by 0.06 eV.", "The study in r²SCAN has these doubts. A hole traps itself beside it by 0.47 eV, and in the perfect crystal by 0.34 eV, so the defect hardly binds it, and the energy and levels at a charge of +1 aren't counted. Whether a charge more positive than 0 is stable isn't known, since that turns on an energy that this method can't give. The hybrid started only from its structures, so a level beside a charge of +1 isn't settled here either.", "At each structure's end our DFT code searched for a lower electronic state, with the net spin free. The atoms were held in that search, so it can miss a state that is lower only once they have moved. At a charge of −4 the state that counts is that search's, with opposed moments and no net spin, and lies 0.05 eV below the state with four unpaired electrons from which the search began, which is part of its gain on relaxing.", "With r²SCAN, VASP also relaxed the states that are stable or nearly so in a larger supercell, of 144 atoms whose images lie 13.7 Å apart, and corrected them likewise. That changed their energies by +0.04 eV at +2, +0.01 eV at +1, −0.02 eV at 0, +0.01 eV at −1 and −0.03 eV at −2. HSE06 wasn't run in that cell, and its energies at those charges are given the same changes. Any other charge takes the change of the nearest one that was repeated without a trapped carrier. Where its own hole is spread and not trapped, that state takes the change of the one without it.", "As the Fermi level rises through the gap, the defect's charge seems to go from +2 to 0, then −1, then −2. (+2/0) isn't settled, and came out 0.53 eV above the valence-band top and 4.83 eV below the conduction-band bottom. It takes more than one electron at once (negative U), and there the charge +1 lies 0.16 eV higher. (0/−1) lies 3.56 eV above the valence-band top and 1.80 eV below the conduction-band bottom. (−1/−2) lies 5.04 eV above the valence-band top and 0.32 eV below the conduction-band bottom.", "That study's energy at a charge of +1 isn't plain r²SCAN's, whose self-interaction tends to spread a carrier. The trapped hole's energy is taken from its orbital, as calculated in the same structure without that carrier. Not all of that study's levels are settled.", "At a charge of 0, it has 6 O at 1.97 to 2.02 Å, where Hf had 6 O at 2.10 Å. At a charge of −1, with one unpaired electron and 87% of the atoms' spin on one Ti, it has 6 O at 2.05 to 2.13 Å, where Hf had 6 O at 2.10 Å. At a charge of +2, it has 6 O at 1.83 to 2.12 Å, where Hf had 6 O at 2.10 Å, and lies 0.3 Å off the site, and one O atom has moved 1.0 Å off its site, and two O have formed a bond of 1.46 Å. At a charge of −2, with two unpaired electrons and 79% of the atoms' spin on one Ti, it has 6 O at 2.15 to 2.21 Å, where Hf had 6 O at 2.10 Å.", "The defect's own relaxation in HSE06 gained 0.08 eV at +2, 0.03 eV at +1, 0.01 eV at 0, 0.00 eV at −1, 0.05 eV at −2 and 0.20 eV at −4. With self-interaction taken out, the study in r²SCAN traps a hole 0.47 eV from the valence-band top, at a charge of +1. Methods can differ by half an eV or more on such a carrier, even on one structure.", "At a charge of −1 the defect can capture a hole from the valence-band top, which frees 3.56 eV. The atoms then move, by 1.3 amu^½ Å in mass-weighted distance, and give 1.19 eV to phonons, so the emission peaks at 2.37 eV. Of that relaxation, 0.36 eV is the correction for the cell's size, mostly for the ions' polarisation beyond it. The motion and its forces are only those within the cell. By the forces that set off that motion, the phonons' mean energy is 75 meV, and so the Huang–Rhys factor is 16. That makes the band 0.71 eV wide at half its height in the cold, and 0.74 eV at 300 K. The two states' parabolas cross 1.2 eV up, which is the classical barrier to capture without light. Any error in HSE06's gap passes into these energies. Stiff modes rule the phonons' mean energy, so the Huang–Rhys factor is a lower bound. This isn't the light of a transition within Ti's own d or f shells, which wasn't calculated. This hybrid's light, as it's calculated here, wasn't checked against measurement.", "Where Ti has a partly filled d or f shell, its levels are less sure, since its starting structures and spins come from semilocal functionals, and a hybrid too can misplace such a shell.", "In the study in r²SCAN, the last electron at a charge of −2 is bound hardly more deeply, if at all, than one that traps itself in the perfect crystal, which gains 0.37 eV with its self-interaction avoided. So it may belong or pass to the host, and that charge may not be stable. HSE06 often makes so wide a gap too narrow, by a few tenths of an eV or, in the widest, by over 2 eV, so levels may lie further from one edge or both than is given, and one just inside the true gap may be missed.", "At a charge of +2, some of the holes are in a bond between the host's own O atoms. In HSE06 the lowest such bond that we found in the perfect crystal, calculated likewise, has its own level (+2/0) 0.17 eV above the valence-band top."], "on DD-RSH-CAM": ["In DD-RSH-CAM the two codes differ on the level (0/−1) by 0.20 eV, or 3% of the gap.", "In DD-RSH-CAM the two codes differ on the level (−1/−2) by 0.32 eV, or 5% of the gap.", "Our DFT code then relaxed the perfect cell and six of the defect's structures in DD-RSH-CAM, on the same lattice. The perfect cell's atoms moved by up to 0.02 Å, which gained 0.13 eV, and the defect's structures were given the same moves beforehand. The valence-band top and the gap of 6.52 eV are DD-RSH-CAM's by our DFT code for the crystal's own cell, whose atoms were relaxed likewise, but on a k-mesh and with its symmetry kept. That widened the gap by 0.09 eV. DD-RSH-CAM's share of exact exchange falls from 100% at short range to 22% at long range, which is the inverse of the crystal's electronic permittivity, and is half way between at 0.3 Å. Where a band edge is made of d levels whose shell isn't full, DD-RSH-CAM's gap can be far too wide: by 1 to 3 eV in the monoxides from MnO to NiO (Liu et al., 2020, J. Phys.: Condens. Matter 32, 015502). In our tests it is 0.7 eV too wide in TiO₂, whose shell is empty, and in LiCoO₂, whose cobalt has no moment, it is 6.5 eV where HSE06 gives 4.2.", "The study in r²SCAN has these doubts. A hole traps itself beside it by 0.47 eV, and in the perfect crystal by 0.34 eV, so the defect hardly binds it, and the energy and levels at a charge of +1 aren't counted. Whether a charge more positive than 0 is stable isn't known, since that turns on an energy that this method can't give. The hybrid started only from its structures, so a level beside a charge of +1 isn't settled here either.", "A charge of −4 isn't counted, since its last carriers may belong to the host, and stay near the defect only in so small a cell. But it may be a real state of the defect.", "At each structure's end our DFT code searched for a lower electronic state, with the net spin free. The atoms were held in that search, so it can miss a state that is lower only once they have moved. At a charge of −4 the state that counts is that search's, with opposed moments and no net spin, and lies 0.10 eV below the state with four unpaired electrons from which the search began, which is part of its gain on relaxing.", "With r²SCAN, VASP also relaxed the states that are stable or nearly so in a larger supercell, of 144 atoms whose images lie 13.7 Å apart, and corrected them likewise. That changed their energies by +0.04 eV at +2, +0.01 eV at +1, −0.02 eV at 0, +0.01 eV at −1 and −0.03 eV at −2. DD-RSH-CAM wasn't run in that cell, and its energies at those charges are given the same changes. Any other charge takes the change of the nearest one that was repeated without a trapped carrier. Where its own hole is spread and not trapped, that state takes the change of the one without it.", "As the Fermi level rises through the gap, the defect's charge seems to go from +2 to +1, then 0, then −1, then −2, then −4. (+2/+1) isn't settled, and came out 1.26 eV above the valence-band top and 5.27 eV below the conduction-band bottom. (+1/0) isn't settled, and came out 1.38 eV above the valence-band top and 5.14 eV below the conduction-band bottom. (0/−1) isn't settled, and came out 3.99 eV above the valence-band top and 2.53 eV below the conduction-band bottom. (−1/−2) isn't settled, and came out 5.78 eV above the valence-band top and 0.74 eV below the conduction-band bottom. (−2/−4) isn't settled: at a charge of −3, its hole might trap itself in so polar a crystal, and no distortion that would trap it was calculated. Whatever that state's energy, the charges −2 and −4 cross 6.25 eV above the valence-band top and 0.27 eV below the conduction-band bottom. The charge of −2 may not be stable at all, since the state at a charge of −3 may lie lower.", "That puts (+1/0) 4.82 eV, (0/−1) 1.48 eV and (−1/−2) 0.41 eV below HSE06's conduction-band bottom. That study's energy at a charge of +1 isn't plain r²SCAN's, whose self-interaction tends to spread a carrier. The trapped hole's energy is taken from its orbital, as calculated in the same structure without that carrier. Not all of that study's levels are settled.", "At a charge of 0, it has 6 O at 1.96 to 2.01 Å, where Hf had 6 O at 2.10 Å. At a charge of +1, with one unpaired electron and 87% of the atoms' spin on one O, it has 6 O at 1.82 to 2.22 Å, where Hf had 6 O at 2.10 Å. At a charge of −1, with one unpaired electron and 88% of the atoms' spin on one Ti, it has 6 O at 2.05 to 2.13 Å, where Hf had 6 O at 2.10 Å. At a charge of +2, it has 6 O at 1.83 to 2.11 Å, where Hf had 6 O at 2.10 Å, and lies 0.3 Å off the site, and one O atom has moved 1.1 Å off its site, and two O have formed a bond of 1.45 Å. At a charge of −2, with two unpaired electrons and 84% of the atoms' spin on one Ti, it has 6 O at 2.17 to 2.23 Å, where Hf had 6 O at 2.10 Å.", "The defect's own relaxation in DD-RSH-CAM gained 0.14 eV at +2, 0.07 eV at +1, 0.02 eV at 0, 0.01 eV at −1, 0.10 eV at −2 and 0.37 eV at −4. With self-interaction taken out, the study in r²SCAN traps a hole 0.47 eV from the valence-band top, at a charge of +1. Methods can differ by half an eV or more on such a carrier, even on one structure.", "The following capture's numbers are only for information, and aren't settled, since its level isn't. At a charge of −1 the defect can capture a hole from the valence-band top, which frees 3.99 eV. The atoms then move, by 1.4 amu^½ Å in mass-weighted distance, and give 1.34 eV to phonons, so the emission peaks at 2.66 eV. Of that relaxation, 0.38 eV is the correction for the cell's size, mostly for the ions' polarisation beyond it. The motion and its forces are only those within the cell. By the forces that set off that motion, the phonons' mean energy is 76 meV, and so the Huang–Rhys factor is 18. That makes the band 0.75 eV wide at half its height in the cold, and 0.79 eV at 300 K. The two states' parabolas cross 1.3 eV up, which is the classical barrier to capture without light. Any error in DD-RSH-CAM's gap passes into these energies.", "Where Ti has a partly filled d or f shell, its levels are less sure, since its starting structures and spins come from semilocal functionals, and a hybrid too can misplace such a shell.", "The search can miss holes that are trapped on separate anions, and the hybrid was given a further start for them only where its notes say so, on one choice of atoms. So a state with several holes may lie lower than any here, by some tenths of an eV or more, which would move or add levels on the valence band's side.", "At a charge of +2, some of the holes are in a bond between the host's own O atoms. In DD-RSH-CAM the lowest such bond that we found in the perfect crystal, calculated likewise, has its own level (+2/0) 0.93 eV above the valence-band top."]}, "run_times": ["HSE06 single point, with a search for lower states, in our DFT code, 2 runs (72 atoms): 187 to 493 s each on 8 vCPUs (AMD EPYC).", "HSE06 relaxation, with a search for lower states, in our DFT code, 7 runs (72 atoms): 308 to 6,715 s each on 8 vCPUs (AMD EPYC, Intel Xeon).", "HSE06 band edges of the host in our DFT code (6 atoms): 9 s on 16 vCPUs (AMD EPYC).", "HSE06 relaxation of the host's own cell in our DFT code (6 atoms): 38 s on 8 vCPUs (Intel Xeon).", "HSE06 band edges of the host in our DFT code (6 atoms): 15 s on 8 vCPUs (AMD EPYC).", "DD-RSH-CAM single point, with a search for lower states, in our DFT code, 2 runs (72 atoms): 559 to 762 s each on 8 vCPUs (AMD EPYC, Intel Xeon).", "DD-RSH-CAM relaxation, with a search for lower states, in our DFT code, 7 runs (72 atoms): 475 to 7,851 s each on 8 vCPUs (AMD EPYC, Intel Xeon).", "DD-RSH-CAM band edges of the host in our DFT code (6 atoms): 15 s on 16 vCPUs (AMD EPYC).", "DD-RSH-CAM relaxation of the host's own cell in our DFT code (6 atoms): 37 s on 8 vCPUs (AMD EPYC).", "DD-RSH-CAM band edges of the host in our DFT code (6 atoms): 45 s on 8 vCPUs (Intel Xeon).", "HSE06 single point of a reference in our DFT code, 2 runs (2 atoms): 37 to 61 s each on 8 vCPUs (AMD EPYC).", "r²SCAN single point, with a search for lower states, in our DFT code, 6 runs (72 atoms): 51 to 386 s each on 8 vCPUs (AMD EPYC, Intel Xeon).", "r²SCAN single point of a reference in our DFT code, 2 runs (2 atoms): 6 to 7 s each on 8 vCPUs (AMD EPYC).", "G₀W₀ of the host in our DFT code (6 atoms): 7 s on 16 vCPUs (AMD EPYC).", "G₀W₀ of a doped supercell in our DFT code (72 atoms): 115 s on 16 vCPUs (Intel Xeon)."]}